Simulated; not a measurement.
{"formula": "Mn2Ti3Nb(PO4)6", "space_group": "R3", "property": "refractive index and optical absorption", "method": {"name": "r²SCAN+U by independent particles, moved to HSE06's gap, without excitons, local fields, phonons or spin–orbit coupling", "program": "dft", "known_error": "We have no test on magnets, and in our tests on 54 other crystals with direct gaps over 1.2 eV, it missed the refractive index measured below the gap by 3% on average."}, "notes": ["HSE06 can hold up moments and open a false gap in a compound that is really a metal, as many with one d electron or a mixed valence are.", "The onsets share the error of HSE06's gap. In our tests on 44 magnetic insulators of 3d metals, HSE06 missed the measured gap, mostly an edge of absorption, by 0.7 eV on average, and was usually too wide.", "The remaining notes are on the crystal's structure and ground state.", "In our tests on oxides, the gap in r²SCAN with a U missed measured ones by 0.5 eV on average, and was about as often too wide as too narrow.", "r²SCAN+U can choose the wrong magnetic order, or give one to a crystal that really has none."], "caution": "Some of these results are doubtful; see the notes after them.", "structure": {"cell": {"a": 8.719, "c": 20.943}, "sites": [["Mn", "3a", 0, 0, 0.0045], ["Mn", "3a", 0, 0, 0.4995], ["Ti", "3a", 0, 0, 0.1444], ["Ti", "3a", 0, 0, 0.3555], ["Ti", "3a", 0, 0, 0.6414], ["Nb", "3a", 0, 0, 0.8546], ["P", "9b", -0.0012, 0.7037, 0.7467], ["P", "9b", 0.0001, 0.2935, 0.2494], ["O", "9b", -0.0105, 0.1927, 0.1893], ["O", "9b", 0.0066, 0.8158, 0.8066], ["O", "9b", -0.0054, 0.1979, 0.3104], ["O", "9b", 0.0242, 0.8343, 0.4232], ["O", "9b", 0.0129, 0.1801, 0.9197], ["O", "9b", 0.1387, 0.6714, 0.3544], ["O", "9b", 0.164, 0.6843, 0.744], ["O", "9b", 0.1636, 0.48, 0.2432]], "relaxed_in": "r²SCAN+U (U = 1.7 eV on Mn and 1.4 eV on Ti)", "starting_structure": "a calculated one from the Materials Project"}, "values": {"refractive_index_at_long_wavelengths": 1.89, "electronic_permittivity": 3.58, "refractive_index_at_589_nm": 1.71, "refractive_index_at_589_nm_by_polarisation": {"across c": 1.78, "along c": 1.57}, "birefringence_at_long_wavelengths": 0.306, "birefringence_at_589_nm": 0.206, "abbe_number": null, "onset_of_direct_absorption_at_1_per_μm_eV": 1.35, "onset_above_band_gap_eV": 0.0, "onset_of_direct_absorption_at_10_per_μm_eV": 1.36, "direct_absorption_at_589_nm_per_μm": 0, "efficiency_of_an_ideal_solar_cell_0.5_μm_thick_by_direct_absorption_percent": 16.1}, "ground_state": {"method": "r²SCAN+U", "program": "dft", "energy_above_hull_meV_per_atom": 17, "magnetic_order": "antiferromagnetic", "kind_of_order_is_decided_in_this_method": false}, "notes_on_the_results": {"notes": ["Every transition is moved up by 0.69 eV, which makes the least direct gap 1.35 eV, as in HSE06. That is also its band gap.", "The transition across r²SCAN+U's least direct gap is weak: its Kane energy 2|p|²/m is 0.07 eV, as a mean over polarisations (0.00 across c and 0.21 along c). No transition at that point up to 3.0 eV higher has a mean Kane energy of 1 eV. But absorption is strong just above that gap, so the transition across the least direct gap doesn't describe the edge.", "Some polarisation reaches 1 per μm at 1.35 eV, and at 1.52 eV all of them do, a spread of 0.17 eV. By axis, it is first reached at 1.52 eV across c and 1.35 eV along c.", "Up to 8 eV, the mean ε₂, smoothed by 0.1 eV, has peaks of 2.9 at 1.4 eV, 1.5 at 4.9 eV, 1.8 at 5.9 eV and 1.8 at 6.5 eV.", "The mean index rises by 0.1796 from 656 to 486 nm, for an Abbe number of 4.0, which doesn't count, since the crystal absorbs at or near those wavelengths.", "Sunlight (AM1.5G) offers 34.7 mA/cm² above the band gap of 1.35 eV, of which a film 500 nm thick on a mirror, with no reflection at its front, absorbs 16.9. With only the radiative loss of a perfect absorber with that gap, a film's efficiency would be 16.1%. That is as uncertain as the absorption near the edge.", "The shift exceeds the gap that it corrects, so the strength of the absorption near the edge is uncertain. Where that absorption is strong, the index is uncertain too, even at long wavelengths. In a magnet one shift for all transitions is crude, and those within an ion's own shell, which colour many such crystals, are missing.", "The remaining notes are on the crystal's structure and ground state.", "The magnetic order is undecided, since the lowest states are too close to rank with confidence."]}, "run_times": {"this_property": ["HSE06 single point with band energies (72 atoms, 4 k-points, bands at 3 k-points, spin-polarised): 4.5 min on 32 vCPUs (Intel Xeon).", "r²SCAN+U single point with independent-particle optics (72 atoms, 64 k-points, 515 bands, k·p interpolation between the k-points, spin-polarised): 5.0 min on 16 vCPUs (AMD EPYC).", "r²SCAN+U single point with independent-particle optics (72 atoms, 64 k-points, 1 k-point for the optics, 150 empty bands, spin-polarised): 3.1 min on 16 vCPUs (AMD EPYC).", "Together these used 4.6 vCPU-hours."]}}